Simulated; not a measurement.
{"formula": "MgB2", "space_group": "P6/mmm", "property": "sound speeds, the Debye temperature, and rough estimates of the thermal conductivity", "method": {"name": "Christoffel's equation for sound, starting from the crystal as relaxed in r²SCAN+rVV10", "program": "dft", "run_in": "r²SCAN+rVV10", "by_quantity": ["Debye temperature, longitudinal speed of sound, transverse speed of sound: r²SCAN+rVV10, from the elastic constants"], "in_general": "The elastic constants, from strained cells in the ground state's own method, give the speeds and the Debye temperature. Cahill's model gives the conductivity of a glass, and Slack's formula a rough one for the crystal, with no scattering calculated and the anharmonicity guessed from Poisson's ratio. In our test on 51 measured crystals, with r²SCAN's elastic constants, Slack's was typically off by a factor of 2.6, either way. The ground state's own program gives the stresses. Our own scripts fit the elastic constants to them, and apply the published formulas."}, "structure": {"cell": {"a": 3.066, "c": 3.506}, "sites": [["Mg", "1a", 0, 0, 0], ["B", "2d", "1/3", "2/3", 0.5]], "relaxed_in": "r²SCAN+rVV10", "starting_structure": "a measured one from the Crystallography Open Database"}, "values": {"longitudinal_sound_speed_of_a_polycrystal_in_km/s": 11.05, "shear_sound_speed_of_a_polycrystal_in_km/s": 6.94, "Debye_mean_of_the_sound_speeds_in_km/s": 7.45, "highest_sound_speed_in_any_direction_in_km/s": 12.97, "lowest_sound_speed_in_any_direction_in_km/s": 5.37, "acoustic_impedance_of_a_polycrystal_in_MRayl": 29.5, "Debye_temperature_from_the_elastic_constants_in_K": 1046, "least_lattice_thermal_conductivity_at_300_K_by_Cahill's_model_in_W/(m_K)": 1.75, "lattice_thermal_conductivity_at_300_K_by_Slack's_formula_in_W/(m_K)": null}, "notes_on_the_results": {"notes": ["Sound, from the elastic constants by the DFT code's r²SCAN+rVV10: in a polycrystal 11.05 km/s lengthwise and 6.94 in shear, from a bulk modulus of 154 GPa, a shear modulus of 129 GPa and a density of 2.67 g/cm³. Its acoustic impedance is 29.5 MRayl.", "The three waves' speeds in km/s are 12.97, 8.62 and 5.37 along a; 10.28, 5.37 and 5.37 along c. Over all directions they range from 5.37 to 12.97.", "Debye temperature: 1046 K, from a mean speed of 7.45 km/s, which is over the single crystal's directions and weights the slowest waves most.", "Cahill's model gives 1.75 W/(m K) at 300 K for the conductivity that its lattice would have as a glass, which is roughly the least that it could have.", "In r²SCAN+rVV10 it is a metal, whose electrons carry and scatter heat, so Slack's estimate is left out."]}, "run_times": {"this_calculation": ["r²SCAN+rVV10 relaxation in a fixed cell for the elastic constants, 4 runs (3 atoms, 12,096 k-points): from 3 s (1 step) to 46 s (3 steps) on 16 vCPUs, summing to 95 s."]}}